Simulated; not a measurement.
{"formula": "Sc5In2Sb", "space_group": "I4/mcm", "property": "Mössbauer parameters", "of": {"nucleus": "121Sb"}, "method": {"name": "r²SCAN", "program": "dft", "known_error": "In our tests its isomer shifts missed 16 measured ones by 0.5 mm/s on average, and its quadrupole couplings missed 83 measured ones of various elements, three of them Sb's, by 10% in the median."}, "notes": ["The parameters are for atoms at rest. Velocities are for the γ ray of 37.13 keV. The coupling is eQVzz, for the ground level's tabulated quadrupole moment Q of −543 mb (Stone, IAEA, INDC(NDS)-0833, 2021).", "The hyperfine field rests on the calculated magnetic order, leaves out its orbital and dipolar parts, and isn't given as a value. At Sb in Pd₂MnSb it was 15% too large (Phys. Rev. C 13, OSTI 7362589).", "The isomer shift is against InSb, from the density at the nucleus by a straight line that is fitted to the measured shifts of 16 sites. In our tests that line put InSb itself at +0.47 mm/s, and not at zero. How well it ranks similar crystals hasn't been tested.", "Spin–orbit coupling is left out, which can move the gradients at and beside In and Sb. In our tests it moved some heavy elements' by next to nothing, and Bi's in Bi₂Se₃ by over half.", "The gradients are those of the magnetic state, whose order, uneven filling of the orbitals or slight distortion can give a site a gradient or an asymmetry that the structure's symmetry forbids."], "caution": "The crystal's structure or ground state is in some doubt; see the notes after the results.", "values": {"sites": {"Sb": {"isomer_shift_mm_per_s": 1.74, "quadrupole_coupling_mm_per_s": 0.55, "Vzz_1e21_V_per_m2": -1.26, "asymmetry": 0, "Vzz_axis": "along c (towards a neighbouring Sc)", "contact_hyperfine_field_T": null}}}, "structure": {"cell": {"a": 7.685, "c": 12.688}, "sites": [["Sc", "4c", 0, 0, 0], ["Sc", "16l", 0.1583, 0.6583, 0.1544], ["In", "8h", 0.3626, 0.8626, 0], ["Sb", "4a", 0, 0, 0.25]], "relaxed_in": "r²SCAN", "starting_structure": "a guess, made by putting other elements into a known structure and scaling its cell"}, "ground_state": {"method": "r²SCAN", "program": "dft", "energy_above_hull_meV_per_atom": 66, "magnetic_order": "ferromagnetic"}, "notes_on_the_results": {"notes": ["At Sb the calculation gives a contact hyperfine field of −4.1 T, counted as positive along the crystal's net spin moment.", "By Löwdin's projections, Sb's valence shell holds 1.58 s and 4.05 p electrons, of which the p orbital along the axis of Vzz holds 1.36 electrons, and the two across it 1.34 each on average. These counts move charge from anions to cations, so they compare only between sites with like neighbours, and to about 0.03 electron. In our tests an imbalance of under 0.2 electron followed the gradient poorly. In a few test crystals an s electron was worth about −19 mm/s of shift, and a p electron +1.", "The remaining notes are on the crystal's structure and ground state.", "DFT often gives a metal weak moments that the real one lacks, so this one's may not be real."]}, "run_times": {"this_property": ["r²SCAN single point with electric field gradients, 2 runs (16 atoms, spin-polarised): 20 s (245 k-points) and 51 s (600 k-points) on 16 vCPUs (AMD EPYC).", "r²SCAN single point (16 atoms, 245 k-points, spin-polarised): 28 s on 16 vCPUs (AMD EPYC).", "Together these used 26 vCPU-minutes."]}}